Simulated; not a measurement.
{"formula": "Mg5Ag4Au", "space_group": "P4/mmm", "property": "plasma frequency and Fermi velocity", "method": {"name": "r²SCAN", "program": "The DFT code and BoltzTraP2 26.3.1", "known_error": "In our tests on 28 metals, its plasma frequencies missed the measured ones by 13% in the median and were mostly too high, most of all in the magnets Fe and FeSn, at 1.7 and 2.6 times the measured."}, "notes": ["BoltzTraP2 interpolated the bands from 1890 irreducible k-points. The sums over the Fermi surface are at 300 K, without spin–orbit coupling. The plasma frequency is Drude's, unscreened. All electrons are taken to have one mean free path λ, which isn't calculated. Correlations that make electrons heavier are left out."], "structure": {"cell": {"a": 3.305, "c": 16.387}, "sites": [["Mg", "1a", 0, 0, 0], ["Mg", "2g", 0, 0, 0.2015], ["Mg", "2g", 0, 0, 0.4038], ["Ag", "2h", 0.5, 0.5, 0.1008], ["Ag", "2h", 0.5, 0.5, 0.3015], ["Au", "1d", 0.5, 0.5, 0.5]], "relaxed_in": "r²SCAN", "starting_structure": "a calculated one from the Alexandria database"}, "values": {"plasma_frequency_eV": 7.95, "rms_fermi_velocity_1e5_m_per_s": 12.7, "resistivity_times_mean_free_path_1e-16_ohm_m2": 10.2, "lowest_plasma_frequency_eV": 7.85, "highest_plasma_frequency_eV": 8.01, "resistivity_times_mean_free_path_along_best_axis_1e-16_ohm_m2": 9.83, "resistivity_times_mean_free_path_along_worst_axis_1e-16_ohm_m2": 11.0}, "ground_state": {"method": "r²SCAN", "program": "dft", "energy_above_hull_meV_per_atom": 6, "magnetic_order": "none"}, "notes_on_the_results": {"notes": ["The plasma frequency is 8.01 eV in the ab plane and 7.85 along c, with a root mean square of 7.95. On their own k-mesh, these sums have 0.27 states per eV and atom at the Fermi level.", "The resistivity times λ is 9.83 × 10⁻¹⁶ Ω m² in the ab plane and 11.0 along c, with a harmonic mean of 10.2."]}, "run_times": {"this_property": ["r²SCAN single point with band energies (10 atoms, 288 k-points, bands at 56 k-points): 16 s on 4 vCPUs (AMD EPYC).", "r²SCAN single point with band energies, 9 runs (10 atoms, 288 k-points): from 11 s (bands at 128 k-points) to 24 s (bands at 945 k-points) on 16 vCPUs (AMD EPYC), summing to 2.7 min.", "BoltzTraP2, band interpolation and Boltzmann transport, 5 runs (10 atoms): from 15 s (8 bands, 128 irreducible k-points) to 45 s (9 bands, 1,890 irreducible k-points) on 4 vCPUs (Intel Xeon), summing to 2.0 min.", "Together these used 52 vCPU-minutes."]}}